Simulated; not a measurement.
{"formula": "La8Sb5Te", "space_group": "I-4", "property": "magnetic ground state among collinear orders", "method": {"name": "r²SCAN+rVV10", "program": "dft", "known_error": "On metals with no moment on V to Ni or in an f shell in our tests, it told rightly whether a magnet has a net moment or is an antiferromagnet in 4 of 7, gave moments to 7 of 18 that have no magnetic order, and made weak magnets' moments several times too large. Its competing phases and elements may have used any of our builds. Put on one zero, their energies agreed within 0.13 meV per atom in nine of ten, but about one magnetic run in fifty ended in another state."}, "notes": ["The moments are spins alone, and a site's is that within a sphere whose radius is about 0.4 of its atom's shortest bond.", "A label such as La1 counts that element's sites, in the structure's order.", "The values with spin–orbit coupling rest on a further run, with no atom moved and the spins started along c. All the others leave it out."], "caution": "Some of these results are doubtful; see the notes after them.", "values": {"magnetic_order": "ferromagnetic", "kind_of_order_is_decided_in_this_method": false, "net_moment_μB_per_formula_unit": 1.28, "magnetisation_T": 0.033, "site_moments_μB": {"La1": 0.07, "La2": 0.07}, "spin_polarisation_at_fermi_level_percent": -8, "with_spin_orbit": {"net_spin_moment_μB_per_formula_unit": 1.1}, "without_it_on_the_same_k_points": {"net_spin_moment_μB_per_formula_unit": 1.11}, "list_of_orders": [{"order": "parallel spins", "energy_meV_per_magnetic_atom": -0.9}, {"order": "no moments", "energy_meV_per_magnetic_atom": 0}]}, "structure": {"cell": {"a": 9.651, "c": 9.672}, "sites": [["La", "8g", 0.0718, 0.1774, 0.3037], ["La", "8g", 0.0722, 0.3194, 0.9437], ["Sb", "2a", 0, 0, 0], ["Sb", "8g", 0.1251, 0.2499, 0.6239], ["Te", "2c", 0, 0.5, 0.25]], "relaxed_in": "r²SCAN+rVV10", "starting_structure": "a calculated one from the Alexandria database"}, "ground_state": {"method": "r²SCAN+rVV10", "program": "dft", "energy_above_hull_meV_per_atom": 29}, "notes_on_the_results": {"notes": ["By their coarse meshes of k-points, the list's energies can be several meV off.", "The polarisation is averaged over about 0.1 eV, and is negative since it favours the minority spin.", "The magnetic order is undecided, since the lowest states are too close to rank with confidence. One of them has no moments, and the values are for another. The pairs that Te bridges at over 140° are La–Te–La at 6.38 Å (162°). DFT often gives a metal weak moments that the real one lacks, so this one's may not be real.", "This is the lowest state found from eight collinear starts. The list's distances and energies, per La, are from rougher runs with fewer k-points, on the structure relaxed from parallel spins. With the full k-points, and relaxed only where that promised a gain, the best other state lies 0.6 meV per La higher."]}}